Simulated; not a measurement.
{"formula": "Ba4CaSn3O12", "space_group": "Im-3m", "property": "band gap", "method": {"name": "HSE06, without phonons or spin–orbit coupling", "program": "The DFT code, with its own PAW data", "known_error": "We have no test on such magnets, and in our tests on 44 magnetic insulators of 3d metals HSE06 missed the measured gap by 0.7 eV on average."}, "notes": ["HSE06 with spin–orbit coupling isn't set up here for magnets.", "Spin–orbit coupling, which is left out, may change this gap.", "The remaining notes are on the crystal's structure and ground state.", "r²SCAN can give a metal moments that are too large, or that the real one lacks, and can choose the wrong order."], "caution": "The crystal's structure or ground state is in some doubt; see the notes after the results.", "structure": {"cell": {"a": 8.435}, "sites": [["Ba", "8c", 0.25, 0.25, 0.25], ["Ca", "2a", 0, 0, 0], ["Sn", "6b", 0, 0.5, 0.5], ["O", "12d", 0.25, 0, 0.5], ["O", "12e", 0.2654, 0, 0]], "relaxed_in": "r²SCAN", "starting_structure": "a calculated one from the Alexandria database"}, "values": {"band_gap_eV": 0.1, "gap_type": null, "least_direct_gap_eV": null, "band_gap_with_spin_orbit_eV": null, "sizes_of_the_largest_moments_within_atomic_spheres_μB": {"O": 0.27}}, "ground_state": {"method": "r²SCAN", "program": "dft", "energy_above_hull_meV_per_atom": 83, "band_gap_eV": 0.0, "band_gap_with_spin_orbit_eV": 0.0, "magnetic_order": "ferromagnetic"}, "notes_on_the_results": {"notes": ["By itself the majority spin has a gap of 4.58 eV, and the minority spin one of 0.10.", "The band edges were sought over the whole zone, but the least direct gap wasn't.", "HSE06's state is the lowest that the DFT code found in a search among other orbitals, spin states and valences, in the ground state's cell and magnetic order.", "It lies 3.4 meV per atom below the state that HSE06 reaches without a search, which has no gap.", "Atoms of O whose moments are alike in size in r²SCAN, at about 0.18 μB, have from 0.08 to 0.27 μB in it.", "Its electrons have less symmetry than the structure, which wasn't relaxed in that state.", "A distortion would probably widen the gap.", "The search can miss a lower state, and doesn't try orders of the charges or orbitals that need a larger cell.", "The gap is from a k-mesh of 64 points, and changes by under 1% on one of 216.", "The remaining notes are on the crystal's structure and ground state.", "The ground state's Fermi level lies about 0.3 eV below a gap of about 3.5 eV, with 2 holes between them for every 20 atoms. The crystal's carriers and moments are those of holes in its anions' p bands. A functional without exact exchange spreads such holes too far, and so can a hybrid on the same symmetric structure. A real crystal would probably trap them, on single anions or in bonds between two, and not be a magnetic metal."]}, "run_times": {"this_property": ["HSE06 single point (20 atoms, 4×4×4 k-mesh, spin-polarised): 64 s on 16 vCPUs (Intel Xeon).", "HSE06 search for a lower state of the electrons (20 atoms, 4×4×4 k-mesh, spin-polarised): 19 min on 16 vCPUs (Intel Xeon).", "HSE06 single point with a search for the band edges (20 atoms, 4×4×4 k-mesh, spin-polarised): 77 s on 16 vCPUs (Intel Xeon).", "HSE06 single point with a search for the band edges, on a denser k-mesh (20 atoms, 6×6×6 k-mesh, spin-polarised): 5.0 min on 16 vCPUs (Intel Xeon).", "Together these used 7.0 vCPU-hours."]}}